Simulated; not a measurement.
{"property": "binding energies and charge levels of a defect pair", "host": "monoclinic ZrO₂", "formula": "ZrO2", "space_group": "P2_1/c", "defect": "Al on a site of Zr next to Hf on a site of Zr", "symbol": "Al_Zr–Hf_Zr", "method": "The defects' values and the gaps are calculated by DFT, and not measured. The main ones are the hybrid HSE06's, with PBE0's and r²SCAN's beside them where those were obtained. The program is the DFT code, a plane-wave PAW code, at 420 eV, with one mean-value k-point in each supercell. In every functional the cell is held at r²SCAN's lattice, and the host's sites and the distances between them are r²SCAN's. At each charge r²SCAN relaxed many starts in the small cell (sites, bonds made or broken, spins and random moves), and the best of those in the main cell. HSE06 then relaxed the best few at the charges that might be stable, with further starts where a carrier might settle on one atom. PBE0, whose gap is wider, relaxed HSE06's lowest states again. Charged cells have Kumagai and Oba's correction (Phys. Rev. B 89, 195205), by our own code, with the static permittivity. Band edges are the perfect crystal's in the same functional, a hybrid's from a coarse mesh plus r²SCAN's change to a fine one, and they aren't shifted to the measured gap. As a check of the size, r²SCAN's lowest structures were relaxed again in the large cell. There is no spin–orbit coupling, dispersion term or vibrational energy. Each run's spin is collinear and fixed. Open shells with no net spin were tried only on dangling bonds in a covalent crystal, or where some moments had turned over by themselves. Holes on separate anions were mostly tried only with parallel spins, so their net spin is undecided.", "known_error": "Against 60 measured levels of pairs, most of them in Si and none a deep one in an oxide, this method's HSE06 missed by 0.09 eV on average and by at most 0.42, so close levels or spins may be in the wrong order, and 14 of the 60 came out metastable or at or beyond a band's edge. Against 18 measured binding energies HSE06 missed by 0.21 eV on average and by at most 0.74, nearly always binding too strongly. Other functionals' values weren't checked against measurements. Levels in wide-gap oxides and nitrides are probably less sure, since they move with the share of exact exchange. The large cell moved about 95% of r²SCAN's levels and bindings by 0.09 eV or less, though it tends to move a layered host's further. Searching 61 defects again, with three times the random moves, found a lower state in HSE06 for 5 of them, by 0.2 to 0.5 eV, and at 7 of 183 stable charges.", "definitions": "The two parts are nearest neighbours of their kinds of site, and an interstitial lies beside its partner or on an atom beside it. A binding energy is the separate parts' energy less the pair's, so it's positive where they attract. At a fixed charge the parts share it in the cheapest way that their counted states allow, which may leave a hole (h⁺) or an electron (e⁻) to the crystal. At a given Fermi level each has its own stable charge, and electrons come and go at that level. A neutral defect is the lowest of its neutral state and its charged ones with their carriers given to the crystal, at the band's edge or self-trapped. Each charge has the lowest sites, shape and spin that were found for it, so a level may join states on unlike sites. Levels are thermodynamic. Stable charges, structures and unlabelled values are HSE06's. A level at or just beyond an edge is of a localised state, and may lie inside the real gap, above all where HSE06's is too narrow. Another functional's values are for the same charges, from its own valence band, and may lie outside its own gap. They're left out where no such state was obtained in it, or its lowest isn't counted. A state isn't counted if a carrier has over 30% of its weight spread on the far half of the atoms, so shallow, hydrogen-like levels are missing, and such a donor or acceptor shows as charged across the gap. Nor is one in which the host breaks down at an extreme charge, by joining its anions with more holes than the parts bring or by further atoms leaving their sites, though most that have a milder charge's shape do count, as do most pairs with v_O at +2. Such states weren't searched in full. A state's energy is its cell's less the perfect cell's, with its electrons exchanged at the valence band's top and no reservoir for its atoms. Its nearest atoms are in Å from its middle. An atom's moment is the spin in its share of the cell, which can be a neighbour's dangling bond's. A small v is a vacancy.", "notes_with_values_in_HSE06_unless_they_name_another_method": ["Some of these results are doubtful; see the notes after them."], "band_gap_eV": {"HSE06": 5.21, "PBE0": 5.97, "r2SCAN": 4.16}, "binding_energies": {"at_fixed_charge": [{"reaction": "Al_Zr(+1) + Hf_Zr(0) → Al_Zr–Hf_Zr(+1)", "binding_eV": {"HSE06": 0.01, "PBE0": 0.01, "r2SCAN": 0.02, "r2SCAN_in_the_large_cell": 0.02}}, {"reaction": "Al_Zr(0) + Hf_Zr(0) → Al_Zr–Hf_Zr(0)", "binding_eV": {"HSE06": 0.01, "PBE0": 0.01, "r2SCAN": 0.01, "r2SCAN_in_the_large_cell": 0.01}}, {"reaction": "Al_Zr(-1) + Hf_Zr(0) → Al_Zr–Hf_Zr(-1)", "binding_eV": {"HSE06": 0.01, "PBE0": 0.01, "r2SCAN": 0.02, "r2SCAN_in_the_large_cell": 0.01}}], "by_fermi_level_in_HSE06": [{"fermi_level": "the host's own trapped hole's", "reaction": "Al_Zr(+1) + Hf_Zr(0) → Al_Zr–Hf_Zr(+1)", "binding_eV": {"HSE06": 0.01}}, {"fermi_level": "mid-gap", "reaction": "Al_Zr(-1) + Hf_Zr(0) → Al_Zr–Hf_Zr(-1)", "binding_eV": {"HSE06": 0.01}}, {"fermi_level": "the conduction band's bottom", "reaction": "Al_Zr(-1) + Hf_Zr(0) → Al_Zr–Hf_Zr(-1)", "binding_eV": {"HSE06": 0.01}}], "between_neutral_defects_in_HSE06": {"binding_eV": {"HSE06": 0.01}, "with_their_carriers_in_the_crystal": []}, "further_apart_in_r2SCAN": {"charge": -1, "about": "Some pairings beyond nearest neighbours, on the nearest pair's kinds of site, each relaxed once at its spin, with no search. A negative energy means that it's bound more strongly.", "pairings": [{"sites_apart_Å": 4.56, "energy_above_the_nearest_pair_eV": {"r2SCAN": 0.01}}]}}, "stable_charges_in_HSE06": [1, 0, -1], "charge_transition_levels": [{"transition": "(+1/0)", "above_valence_band_eV": {"HSE06": 0.54, "PBE0": 0.92, "r2SCAN": 0.02, "r2SCAN_in_the_large_cell": 0.0}, "below_conduction_band_in_HSE06_eV": 4.67}, {"transition": "(0/-1)", "above_valence_band_eV": {"HSE06": 0.9, "PBE0": 1.29, "r2SCAN": 0.24, "r2SCAN_in_the_large_cell": 0.25}, "below_conduction_band_in_HSE06_eV": 4.31}], "parts_alone": {"Al_Zr": {"stable_charges_in_HSE06": [1, 0, -1], "charge_transition_levels": [{"transition": "(+1/0)", "above_valence_band_eV": {"HSE06": 0.54, "PBE0": 0.92, "r2SCAN": 0.0, "r2SCAN_in_the_large_cell": -0.01}, "below_conduction_band_in_HSE06_eV": 4.67}, {"transition": "(0/-1)", "above_valence_band_eV": {"HSE06": 0.91, "PBE0": 1.3, "r2SCAN": 0.26, "r2SCAN_in_the_large_cell": 0.25}, "below_conduction_band_in_HSE06_eV": 4.3}]}, "Hf_Zr": {"stable_charges_in_HSE06": [0], "charge_transition_levels": []}}, "states": [{"method": "HSE06", "charge": 1, "stable_for_fermi_levels_eV": [0.0, 0.54], "net_spin_μB": 2, "structure": "One Al lies 0.40 Å from a 7-fold site of Zr, with 6 O at 1.86 to 2.10 Å. One Hf lies on a 7-fold site of Zr, with 7 O at 2.05 to 2.26 Å. Those two atoms are 3.68 Å apart. Its largest moments, in μB, are 0.92 on O and 0.78 on O.", "energy_eV": {"HSE06": -7882.493}, "of_which_Kumagai_Oba_correction_eV": -0.009, "nearest_atoms": ["Al -0.22 -1.41 1.17", "Hf 0.22 1.41 -1.17", "O -1.86 -0.53 1.16", "O -0.96 -2.27 -0.38", "O 0.83 -0.09 0.23", "O 0.53 -0.49 2.76", "O 1.24 -2.68 0.68", "O -0.97 2.90 -0.42", "O -1.50 0.30 -1.47", "O -1.20 -2.94 2.21", "O -0.54 2.08 -3.05", "O 1.78 2.52 -2.13", "O 1.35 2.42 0.50", "O 1.33 -0.16 -2.38", "O 1.13 -2.88 3.35"], "next_state_found": {"method": "HSE06", "higher_by_eV": {"HSE06": 0.35}, "net_spin_μB": 2, "structure": "One Al lies 0.39 Å from a 7-fold site of Zr, with 6 O at 1.86 to 2.09 Å. One Hf lies on a 7-fold site of Zr, with 7 O at 2.06 to 2.24 Å. Those two atoms are 3.67 Å apart. Its largest moments, in μB, are 0.89 on O and 0.76 on O."}}, {"method": "HSE06", "charge": 0, "stable_for_fermi_levels_eV": [0.54, 0.9], "net_spin_μB": 1, "structure": "One Al lies 0.40 Å from a 7-fold site of Zr, with 6 O at 1.85 to 2.11 Å. One Hf lies on a 7-fold site of Zr, with 7 O at 2.04 to 2.27 Å. Those two atoms are 3.69 Å apart. Its largest moments, in μB, are 0.89 on O.", "energy_eV": {"HSE06": -7881.952}, "of_which_Kumagai_Oba_correction_eV": 0, "nearest_atoms": ["Al -0.22 -1.40 1.18", "Hf 0.22 1.40 -1.18", "O -1.86 -0.53 1.15", "O 0.84 -0.10 0.22", "O -0.96 -2.27 -0.39", "O 1.25 -2.66 0.63", "O 0.48 -0.37 2.75", "O -0.97 2.86 -0.40", "O -1.49 0.29 -1.48", "O -1.28 -2.94 2.16", "O -0.55 2.08 -3.05", "O 1.78 2.52 -2.13", "O 1.36 2.42 0.49", "O 1.33 -0.16 -2.39", "O 1.06 -2.92 3.35"], "next_state_found": {"method": "HSE06", "higher_by_eV": {"HSE06": 0.17}, "net_spin_μB": 1, "structure": "One Al lies on a 7-fold site of Zr, with 6 O at 1.87 to 2.15 Å. One Hf lies on a 7-fold site of Zr, with 7 O at 2.04 to 2.21 Å. Those two atoms are 3.64 Å apart. Its largest moments, in μB, are 0.76 on O and 0.10 on O."}}, {"method": "HSE06", "charge": -1, "stable_for_fermi_levels_eV": [0.9, 5.21], "net_spin_μB": 0, "structure": "One Al lies on a 7-fold site of Zr, with 6 O at 1.87 to 2.15 Å. One Hf lies on a 7-fold site of Zr, with 7 O at 2.04 to 2.26 Å. Those two atoms are 3.11 Å apart.", "energy_eV": {"HSE06": -7881.052}, "of_which_Kumagai_Oba_correction_eV": 0.149, "nearest_atoms": ["Al 1.18 -0.18 1.00", "Hf -1.18 0.18 -1.00", "O -0.37 0.86 0.87", "O 0.53 -0.89 -0.68", "O 0.24 -1.65 1.91", "O 2.75 -1.29 0.34", "O 0.01 1.67 -1.76", "O 1.97 1.02 2.51", "O -2.73 1.29 -0.02", "O 2.36 1.29 -0.04", "O -1.85 -1.32 -2.39", "O -2.27 -1.36 0.23", "O -2.31 1.22 -2.65", "O 2.62 -1.51 3.06"]}], "search": {"charges_tried": [-3, -2, -1, 0, 1, 2], "r2SCAN_relaxations_in_the_small_cell": 330, "r2SCAN_relaxations_in_the_main_cell": 35, "HSE06_relaxations": 26}, "host_crystal": {"lattice": "relaxed in r²SCAN", "primitive_cell_Å": ["5.1540 0.0000 -0.0098", "0.0000 5.2256 0.0000", "-0.8618 0.0000 5.2606"], "atoms_Å": ["Zr 0.9036 0.2201 1.5249", "Zr 3.3885 5.0055 3.7259", "Zr 3.8195 2.8328 1.0956", "Zr 0.4727 2.3927 4.1552", "O -0.1904 3.8812 2.7459", "O 4.4826 1.3444 2.5049", "O 4.0516 1.2684 5.1352", "O 0.2405 3.9572 0.1156", "O 1.6574 0.8734 3.4432", "O 2.6348 4.3522 1.8076", "O 2.2039 3.4861 4.4379", "O 2.0883 1.7394 0.8129"], "static_permittivity_in_r2SCAN_xx_yy_zz": [22.5, 21.0, 16.8], "supercells": {"small": {"atoms": 72, "nearest_image_Å": 9.6}, "main": {"atoms": 144, "nearest_image_Å": 12.5, "matrix": [[-1, -2, -1], [1, -2, 1], [-2, 1, 1]], "k_point": [0.23, -0.23, 0.208]}, "large": {"atoms": 288, "nearest_image_Å": 16}}}, "notes_on_the_results": {"notes_with_values_in_HSE06_unless_they_name_another_method": ["Al_Zr–Hf_Zr(+1) has a state in which atoms of the host have joined or left their sites to take the further holes, which isn't counted. It would lie under the less positive charges for a Fermi level below 1.15 eV. The state that is given lies 0.86 eV above it.", "Al_Zr–Hf_Zr(+2) has a state in which atoms of the host have joined or left their sites to take the further holes, which isn't counted. It would lie under the less positive charges for a Fermi level below 1.09 eV.", "Al_Zr(+1) has a state in which atoms of the host have joined or left their sites to take the further holes, which isn't counted. It would lie under the less positive charges for a Fermi level below 1.12 eV. The state that is given lies 0.79 eV above it.", "Al_Zr(+2) has a state in which atoms of the host have joined or left their sites to take the further holes, which isn't counted. It would lie under the less positive charges for a Fermi level below 1.07 eV.", "In HSE06 the host traps a hole by itself, 0.17 eV from the band's edge, so a further one that a defect holds no more than 0.05 eV deeper isn't counted."]}, "run_times": ["search of many r²SCAN relaxations, four at a time, in the small cell, 8 runs (72 atoms): 759 to 1,995 s each on 16 vCPUs (AMD EPYC, Intel Xeon).", "r²SCAN relaxation, in the main cell, 37 runs: 39 to 449 s each on 8 vCPUs (AMD EPYC, Intel Xeon).", "HSE06 band edges, in the primitive cell (12 atoms): 15 s on 32 vCPUs (AMD EPYC).", "r²SCAN band edges, in the primitive cell, 2 runs (12 atoms): 4 to 33 s each on 32 vCPUs (AMD EPYC).", "HSE06 relaxation, in the main cell, 27 runs: 6 to 33 s each on one H100.", "r²SCAN relaxation, in the large cell, 4 runs: 4 to 11 s each on one H100.", "PBE0 relaxation, in the main cell, 5 runs: 6 to 14 s each on one H100.", "PBE0 band edges, in the primitive cell (12 atoms): 13 s on 32 vCPUs (AMD EPYC)."]}